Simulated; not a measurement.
{"formula": "LaAuS2", "space_group": "Pnnm", "property": "band gap under pressure", "method": {"name": "r²SCAN+rVV10, from cells of slightly less and more volume with the shape and atoms relaxed, at 0 K", "program": "dft", "known_error": "In our tests of r²SCAN on nine mostly stiff crystals without moments, the gap's dE/d ln V was on average 1.0 eV from the measured one and its dE/dP 7 meV per GPa, though a soft crystal's error per GPa can be many times that."}, "notes": ["The slopes leave out spin–orbit coupling, which can change them.", "The remaining notes are on the crystal's structure and ground state.", "The gap in r²SCAN+rVV10 is typically 20 to 30% too narrow, by our tests.", "With spin–orbit coupling a gap in r²SCAN+rVV10 is usually too narrow, so it needn't be nearer the real one than the gap without."], "structure": {"cell": {"a": 6.178, "b": 7.369, "c": 4.428}, "sites": [["La", "2a", 0, 0, 0], ["Au", "2c", 0, 0.5, 0], ["S", "4g", 0.2974, 0.3086, 0]], "relaxed_in": "r²SCAN+rVV10", "starting_structure": "a calculated one from the Alexandria database"}, "values": {"gap_slope_with_pressure_meV_per_GPa": -66.9, "gap_slope_with_log_volume_eV": 3.54, "least_direct_gap_slope_with_log_volume_eV": 2.84, "hydrostatic_bulk_modulus_GPa": 53.0}, "ground_state": {"method": "r²SCAN+rVV10", "program": "dft", "energy_above_hull_meV_per_atom": 59, "band_gap_eV": 1.82, "band_gap_with_spin_orbit_eV": 1.55, "magnetic_order": "none"}, "notes_on_the_results": {"notes": ["With 2% less and more volume (steps of 0.02 in ln V), and the shape and atoms relaxed, the pressure changes by +1.10 and −1.02 GPa, which is a bulk modulus of 53.0 GPa. Each 1% of volume changes a by 0.64%, b by 0.09% and c by 0.27%.", "The r²SCAN+rVV10 gap changes by −72 meV when squeezed and by +69 meV when stretched, so dE/d ln V is 3.54 eV and dE/dP is −66.9 meV per GPa.", "The least direct gap changes by −58 meV when squeezed and by +56 meV when stretched, so its dE/d ln V is 2.84 eV and its dE/dP is −53.6 meV per GPa."]}, "run_times": {"this_property": ["r²SCAN+rVV10 relaxation in a fixed cell, 8 runs (8 atoms, 200 k-points): from 7 s (1 step) to 15 s (4 steps) on 16 vCPUs (AMD EPYC), summing to 86 s.", "r²SCAN+rVV10 single point with band energies, 3 runs (8 atoms, 54 k-points, bands at 57 k-points): 14 to 15 s each on 4 vCPUs (AMD EPYC), summing to 43 s.", "Together these used 26 vCPU-minutes."]}}